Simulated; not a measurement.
{"formula": "Li3CmSe3", "space_group": "R-3", "property": "refractive index and optical absorption", "method": {"name": "r²SCAN by independent particles, moved to HSE06's gap, without excitons, local fields, phonons or spin–orbit coupling", "program": "dft", "known_error": "We have no test on magnets, and in our tests on 54 other crystals with direct gaps over 1.2 eV, it missed the refractive index measured below the gap by 3% on average."}, "notes": ["In a magnet one shift for all transitions is crude, and those within an ion's own shell, which colour many such crystals, are missing. If p, d or f levels of Cm form a band edge, spin–orbit coupling mixes them, which can brighten a weak or forbidden transition, though not one that parity forbids. r²SCAN misplaces the f levels of Cm, so the transitions from or to them are unreliable.", "Spin–orbit coupling, which is left out, narrows the band gap by an estimated 0.39 eV, and may move the onsets by as much. A solar cell's efficiency could be far from this one.", "The onsets share the error of HSE06's gap. We have no test on such magnets, and in our tests on four magnetic dioxides of actinides HSE06 missed the measured gap by 0.3 eV on average.", "The remaining notes are on the crystal's structure and ground state.", "Nearly all the compounds of Cm from which the hull is built are copies of like elements' compounds, so a missing competing phase is likelier than usual.", "The gap in r²SCAN is typically 20 to 30% too narrow, by our tests.", "With spin–orbit coupling a gap in r²SCAN is usually too narrow, so it needn't be nearer the real one than the gap without.", "r²SCAN can choose the wrong magnetic order, or give one to a crystal that really has none."], "values": {"refractive_index_at_long_wavelengths": 2.21, "electronic_permittivity": 4.9, "refractive_index_at_589_nm": 2.31, "refractive_index_at_589_nm_by_polarisation": {"across c": 2.31, "along c": 2.32}, "birefringence_at_long_wavelengths": 0.013, "birefringence_at_589_nm": 0.015, "abbe_number": 16, "onset_of_direct_absorption_at_1_per_μm_eV": 3.9, "onset_above_band_gap_eV": 0.44, "onset_of_direct_absorption_at_10_per_μm_eV": 4.05, "direct_absorption_at_589_nm_per_μm": 0, "efficiency_of_an_ideal_solar_cell_0.5_μm_thick_by_direct_absorption_percent": 0.1}, "structure": {"cell": {"a": 7.365, "c": 20.46}, "sites": [["Li", "18f", 0.0088, 0.3091, 0.122], ["Cm", "6c", 0, 0, 0.3338], ["Se", "18f", 0.0039, 0.3613, 0.9159]], "relaxed_in": "r²SCAN", "starting_structure": "a guess, made by putting other elements into another crystal's structure, with its cell estimated from like compounds, by learned potentials and a fit to DFT's volumes"}, "ground_state": {"method": "r²SCAN", "program": "dft", "energy_above_hull_meV_per_atom": 15, "magnetic_order": "antiferromagnetic"}, "notes_on_the_results": {"notes": ["Every transition is moved up by 0.96 eV, which makes the least direct gap 3.81 eV, as in HSE06. The band gap in HSE06 is 3.45 eV, and without phonons nothing is absorbed between the two.", "The transition across r²SCAN's least direct gap, at Γ, is weak: its Kane energy 2|p|²/m is 0.16 eV, as a mean over polarisations (0.00 across c and 0.47 along c). That is summed over the 2 transitions within about 0.03 eV of the lowest. The first transition at that point whose mean Kane energy is 1 eV or more lies 0.98 eV higher.", "The polarisations' onsets lie close together: their spread, from where one reaches 1 per μm to where all do, is 0.06 eV.", "Up to 11 eV, the mean ε₂, smoothed by 0.1 eV, has peaks of 7.7 at 5.1 eV and 7.6 at 7.4 eV."]}, "run_times": {"this_property": ["HSE06 single point with band energies, 2 runs (14 atoms, 25 k-points, spin-polarised): 2.0 min (bands at 1 k-point) and 3.3 min (bands at 3 k-points) on 16 vCPUs (Intel Xeon).", "r²SCAN single point with independent-particle optics, 2 runs (14 atoms, 5×5×5 k-mesh, spin-polarised): 72 s (1 k-point for the optics, 52 empty bands) and 15 min (84 empty bands, k·p interpolation between the k-points) on 16 vCPUs (Intel Xeon).", "Together these used 5.7 vCPU-hours."]}}